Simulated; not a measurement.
{"formula": "YbU(BO3)2", "space_group": "R-3", "property": "magnetic ground state among collinear orders", "method": {"name": "r²SCAN+U (U = 1 eV on uranium)", "program": "dft", "known_error": "On oxides and halides of Ce and uranium we have tested it on only two measured magnets, which are too few to give its error."}, "notes": ["The moments are spins alone, and a site's is that within a sphere whose radius is about 0.4 of its atom's shortest bond.", "The polarisation is averaged over about 0.1 eV.", "r²SCAN binds trivalent Yb too weakly, by about 0.6 eV for each Yb atom beyond its usual error, and divalent YbCl₂ by 0.4, in our tests against measurement. It also puts Yb's filled 4f levels too high, which narrows the gap of a compound of divalent Yb or closes it.", "The moments on uranium are the spins alone, without the orbital moment, which opposes the spin and is usually as large or larger. The real moments on uranium, and their order, may be quite different, or they may vanish."], "caution": "Some of these results are doubtful; see the notes after them.", "values": {"magnetic_order": "ferrimagnetic", "kind_of_order_is_decided_in_this_method": false, "net_moment_μB_per_formula_unit": 2.0, "magnetisation_T": 0.19, "site_moments_μB": {"Yb": -0.51, "U": 2.14}, "spin_polarisation_at_fermi_level_percent": 100, "whole_band_gap_of_the_insulating_spin_eV": 3.22, "list_of_orders": [{"order": "the ground state's order (spins opposed in none of the U–U pairs at 5.04 Å, none at 6.40 Å and all of the U–Yb pairs at 4.07 Å)", "energy_meV_per_magnetic_atom": -17.4}, {"order": "spins opposed in 2/3 of the U–U pairs at 5.04 Å, all at 6.40 Å and half of the U–Yb pairs at 4.07 Å", "energy_meV_per_magnetic_atom": -12.5}, {"order": "spins opposed in 2/3 of the U–U pairs at 5.04 Å, none at 6.40 Å and half of the U–Yb pairs at 4.07 Å", "energy_meV_per_magnetic_atom": -9.3}, {"order": "parallel spins", "energy_meV_per_magnetic_atom": 0}]}, "structure": {"cell": {"a": 5.042, "c": 17.065}, "sites": [["Yb", "3a", 0, 0, 0], ["U", "3b", 0, 0, 0.5], ["B", "6c", 0, 0, 0.2513], ["O", "18f", -0.0077, 0.2694, 0.2505]], "relaxed_in": "r²SCAN+U (U = 1 eV on uranium)", "starting_structure": "a calculated one from the Alexandria database"}, "ground_state": {"method": "r²SCAN+U", "program": "dft", "energy_above_hull_meV_per_atom": 2}, "notes_on_the_results": {"notes": ["By their coarse meshes of k-points, the list's energies can be several meV off.", "The magnetic order is undecided, since the lowest states are too close to rank with confidence. One of them has opposed spins and no net moment, and the values are for another. Spins are opposed in all of the U–Yb pairs at 4.07 Å and in none of the U–U pairs at 5.04 Å.", "This is the lowest state found from 17 collinear starts. The list's distances and energies, per Yb or U atom, are from rougher runs with fewer k-points, on one structure close to the final one. With the two compared states relaxed and with the full k-points, this state lies 92 meV per Yb or U atom below parallel spins. The list leaves out further states, from −9.2 up.", "Parallel spins weren't found with it split alike, so the difference between the two isn't a coupling of spins alone.", "A distortion to a lower symmetry strains the crystal by up to 0.3% and shifts atoms by up to 0.02 Å, which is averaged out in the structure that is given. Before that averaging, U has 6 O (4 at 2.35 and 2 at 2.38 Å).", "The electrons with a U may settle in several states, and this is the lowest that a search found in this cell. The orbitals with a U have less symmetry than the starting structure, and the atoms were free to follow.", "It is a half-metal, with its gap in the minority spin.", "Its bands and formation energy have no values with spin–orbit coupling, since the run with it ended with other moments than the run without, which may or may not be the coupling's doing.", "The sizes of their spin moments in μB with the coupling, and in brackets without it, are: Yb 0.38 (0.51), U 2.03 (2.14), net 2.78 (2.00) per formula unit.", "The crystal comes out as a metal with its U, which suits insulators: a U favours moments, and an order of charges or orbitals that would open a gap can be missed."]}}